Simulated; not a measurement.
{"material": "amorphous SiO₂/largely crystalline HfO₂ with an oxide layer of 75% Ag and 25% Mg", "family": "dipole layers between amorphous silica and largely crystalline hafnia", "design": {"dopant": "Mg", "codopant": "Ag", "share": 75}, "added_cations_1e14_per_cm2": {"Ag": 5.44, "Mg": 1.81}, "method": "Learned potentials made this structure. NEP89 quenched the two films, and PET-MAD relaxed them, and then, with every mass set to 25 u, melted the middle of the stack at 5000 K, held it at 3200 K for 4.5 ps, cooled it to 1400 K in 9 ps and then to 100 K, and relaxed it. r²SCAN at 500 eV (PAW, Γ point, dipole correction) then relaxed it for up to 12 steps, towards 0.12 eV/Å. Atoms tagged 0 stayed where the potentials put them, and those tagged 2 moved as one body. The undoped stacks' and crystalline oxides' values were calculated beforehand in the DFT code, with the same PAW files. A threshold shift is the vacuum step of a blank, which is the same stack with a layer of HfO₂, less this stack's.", "check_against_measurements": "This method missed its check: for six elements, differences between mean shifts were 0.32 V off, where 0.25 was allowed and predicting no change gives 0.44. That supports a large change's direction, and not its size. The other quantities are unchecked. No measured shift was compared for Ag.", "limits": "There is no silicon channel, gate metal or fixed charge, and the layer was put at the interface by hand. The potentials have no explicit long-range electrostatics. PET-MAD's energies favour large dipoles more than r²SCAN's do, so it probably exaggerates differences between layers. The slab's free faces can set its gap. The melt's height is fixed by an assumed volume for each oxide, which the added thickness mostly repeats.", "note": "This is one small glass. Its step scatters from glass to glass by 0.6 to 1.2 V, depending on the layer, so only the mean of many is a prediction. A state's shares are as the DFT code divides it among the atoms, and another division would give other shares.", "zero_of_the_shifts": "The blank only adds HfO₂ to HfO₂, which should shift nothing, yet its vacuum step lies 0.26 ± 0.05 V from that of the stack with no layer, for an unknown cause. So the zero of these shifts is unsure by about that much, and those from the blank were mostly more negative than the measured ones.", "threshold_shift_of_all_cells_V": {"mean": -0.831, "standard_error": 0.078, "cells": 123, "mean_from_the_stack_with_no_layer": -0.569}, "r2SCAN": {"vacuum_step_hafnia_less_silica_eV": -1.179, "slab_gap_eV": 2.683, "highest_filled_state_shares": {"O": 0.4, "Si": 0.02, "Hf": 0.01, "Ag": 0.56, "Mg": 0.01}, "lowest_empty_state_shares": {"O": 0.45, "Si": 0.03, "Hf": 0.05, "Ag": 0.44, "Mg": 0.03}, "threshold_shift_V": -0.717, "largest_force_left_eV_per_angstrom": 0.147, "dopants": {"Ag": {"effective_coordination_number": 2.74, "oxygen_bond_angstrom": 2.255, "share_of_its_oxygens_on_Si": 0.62, "share_of_its_oxygens_on_Hf": 0.38}, "Mg": {"effective_coordination_number": 3.8, "oxygen_bond_angstrom": 1.953, "share_of_its_oxygens_on_Si": 0.62, "share_of_its_oxygens_on_Hf": 0.5}}, "Si_O_Si_bridges": 44, "oxygens_on_one_Si": 8, "O_O_bonds": 0}, "structure_from_the_learned_potentials": {"cell_angstrom": [10.5, 10.5, 29.0], "elements": "O O O O Si Si O Si Si Si Si O O Si O O O O Si O O O Si O O O Si Si O Si Si Si Si O O O O Si O O O Si O Si O O O O Si O O O O O O Si Si O Si O O O O O Si O O O O Si O O Hf O O O O O O O O O O O O O O Hf O Hf O Hf O O Hf O O O O O Hf Hf O Hf O O O O O Hf O Hf Hf Hf O Hf O Hf O Hf O O O O O O Hf Hf Hf O Hf O O O Hf Hf Hf O O O O Hf Hf O O Ag Mg Ag Ag Ag Ag O O Ag O O Mg", "tags": "1110011010111111010010010010010001010111011110111000001101001110101001011121111211222112221122121211212122222221122212121212111222121121211211121111111111111", "positions_angstrom": [[1.421, 3.644, 11.022], [0.553, 7.547, 13.233], [0.948, 4.718, 13.421], [1.158, 9.436, 7.56], [10.282, 9.322, 8.366], [7.29, 5.698, 12.671], [2.516, 8.421, 11.752], [3.871, 9.848, 6.874], [0.878, 3.421, 12.541], [7.702, 5.45, 6.825], [3.735, 0.267, 9.739], [4.553, 6.699, 11.212], [1.267, 6.275, 11.028], [9.452, 7.987, 13.298], [4.774, 8.44, 13.128], [9.877, 2.784, 12.428], [6.388, 6.367, 6.626], [1.954, 2.249, 12.982], [8.786, 3.986, 9.218], [4.925, 8.612, 6.704], [10.171, 4.753, 9.51], [4.45, 1.598, 9.195], [5.206, 7.167, 7.387], [0.657, 0.131, 12.25], [5.641, 7.363, 8.952], [8.546, 9.056, 5.786], [4.571, 6.838, 12.818], [4.771, 2.083, 7.682], [7.656, 3.997, 6.091], [1.145, 4.939, 10.124], [1.164, 9.407, 5.948], [3.706, 4.853, 8.282], [9.131, 0.048, 6.189], [4.923, 4.882, 9.385], [3.899, 6.18, 7.346], [8.139, 3.314, 10.547], [9.299, 10.493, 7.818], [8.58, 2.168, 11.622], [9.065, 0.873, 10.774], [8.368, 6.896, 12.822], [9.624, 7.906, 7.905], [9.962, 10.137, 11.276], [3.053, 6.411, 13.243], [9.841, 2.526, 16.555], [4.568, 9.877, 10.827], [0.422, 7.996, 5.54], [2.453, 0.835, 10.576], [6.878, 5.737, 11.061], [5.611, 6.17, 10.105], [3.931, 3.467, 7.45], [6.352, 2.299, 7.55], [4.395, 0.877, 6.639], [0.125, 0.099, 5.482], [2.744, 9.601, 5.689], [9.321, 8.277, 14.865], [2.083, 0.87, 12.158], [9.46, 7.758, 6.27], [9.12, 9.18, 12.255], [7.792, 2.586, 6.896], [8.871, 6.288, 6.049], [5.85, 6.095, 13.468], [0.051, 3.758, 17.444], [7.899, 4.499, 13.495], [8.246, 1.367, 5.907], [3.817, 9.31, 12.145], [8.867, 2.793, 8.107], [3.254, 0.085, 12.979], [2.251, 5.004, 8.981], [7.91, 5.144, 8.431], [1.81, 7.051, 12.324], [3.472, 9.816, 8.462], [10.492, 9.371, 9.959], [1.658, 2.562, 18.334], [5.667, 4.373, 17.78], [1.347, 9.554, 23.515], [0.424, 7.943, 17.729], [5.51, 2.598, 19.636], [8.121, 4.451, 18.022], [5.554, 6.028, 19.791], [6.589, 6.056, 23.518], [0.302, 9.752, 19.383], [2.736, 4.263, 17.86], [1.661, 7.804, 21.698], [9.405, 9.559, 23.465], [9.401, 6.064, 23.473], [10.416, 2.499, 15.052], [0.242, 5.945, 19.283], [5.442, 0.807, 23.086], [4.192, 4.314, 21.505], [8.034, 6.06, 21.996], [8.234, 2.597, 16.266], [6.903, 6.072, 18.338], [4.192, 0.807, 21.5], [6.917, 4.309, 21.702], [1.833, 9.479, 18.063], [6.916, 0.808, 21.702], [1.227, 6.145, 16.043], [4.148, 6.066, 23.463], [8.298, 6.138, 19.891], [0.276, 2.568, 19.746], [5.446, 4.308, 23.09], [4.383, 0.854, 19.33], [6.916, 7.808, 21.704], [4.34, 4.327, 19.36], [1.665, 0.807, 21.698], [9.444, 0.808, 21.512], [9.403, 2.558, 23.467], [6.59, 9.558, 23.518], [1.662, 4.31, 21.692], [2.78, 9.556, 21.982], [4.148, 9.559, 23.455], [9.477, 0.784, 19.397], [4.391, 7.774, 19.389], [0.199, 0.806, 23.093], [9.443, 4.31, 21.513], [5.441, 7.807, 23.09], [3.047, 9.528, 19.8], [0.2, 4.307, 23.094], [6.282, 9.592, 15.874], [0.197, 7.805, 23.096], [8.32, 9.512, 19.881], [1.346, 6.053, 23.516], [8.14, 7.821, 17.88], [1.346, 2.56, 23.509], [5.511, 9.582, 19.408], [1.916, 9.431, 15.988], [6.914, 2.591, 18.098], [2.782, 6.058, 21.985], [8.032, 9.558, 21.994], [4.149, 2.559, 23.454], [9.551, 4.301, 19.393], [6.59, 2.558, 23.514], [5.585, 1.012, 17.692], [2.977, 7.775, 17.908], [8.034, 2.558, 21.992], [9.567, 7.894, 19.316], [2.781, 2.559, 21.98], [3.025, 2.6, 19.857], [5.654, 7.607, 17.756], [9.444, 7.805, 21.512], [8.034, 0.684, 18.008], [1.724, 6.159, 17.947], [6.791, 9.572, 17.829], [4.191, 7.806, 21.502], [8.217, 2.563, 19.777], [4.105, 9.545, 15.739], [8.538, 2.84, 14.226], [1.236, 0.733, 15.076], [7.087, 7.594, 15.257], [2.326, 4.358, 15.2], [6.914, 0.26, 14.229], [0.025, 1.3, 17.475], [2.745, 0.88, 17.967], [9.813, 5.345, 14.923], [3.036, 6.04, 19.788], [7.611, 1.757, 12.832], [0.602, 7.971, 15.68]]}, "structure_after_r2SCAN": {"cell_angstrom": [10.5, 10.5, 29.0], "elements": "O O O O Si Si O Si Si Si Si O O Si O O O O Si O O O Si O O O Si Si O Si Si Si Si O O O O Si O O O Si O Si O O O O Si O O O O O O Si Si O Si O O O O O Si O O O O Si O O Hf O O O O O O O O O O O O O O Hf O Hf O Hf O O Hf O O O O O Hf Hf O Hf O O O O O Hf O Hf Hf Hf O Hf O Hf O Hf O O O O O O Hf Hf Hf O Hf O O O Hf Hf Hf O O O O Hf Hf O O Ag Mg Ag Ag Ag Ag O O Ag O O Mg", "tags": "1110011010111111010010010010010001010111011110111000001101001110101001011121111211222112221122121211212122222221122212121212111222121121211211121111111111111", "positions_angstrom": [[1.512, 3.842, 11.198], [0.171, 7.551, 13.033], [0.895, 4.63, 13.694], [1.158, 9.436, 7.56], [10.282, 9.322, 8.366], [7.001, 5.915, 12.729], [2.302, 8.54, 11.71], [3.871, 9.848, 6.874], [0.829, 3.481, 12.632], [7.702, 5.45, 6.825], [3.674, 0.295, 9.747], [4.31, 6.69, 11.138], [1.098, 6.388, 10.908], [9.154, 8.201, 13.157], [4.57, 8.396, 13.091], [9.841, 2.899, 12.364], [6.388, 6.367, 6.626], [1.795, 2.215, 13.04], [8.786, 3.986, 9.218], [4.925, 8.612, 6.704], [10.215, 4.64, 9.5], [4.45, 1.598, 9.195], [5.206, 7.167, 7.387], [0.488, 0.149, 12.245], [5.641, 7.363, 8.952], [8.546, 9.056, 5.786], [4.271, 6.813, 12.753], [4.771, 2.083, 7.682], [7.656, 3.997, 6.091], [1.147, 4.975, 10.133], [1.164, 9.407, 5.948], [3.706, 4.853, 8.282], [9.131, 0.048, 6.189], [4.915, 4.891, 9.39], [3.899, 6.18, 7.346], [8.053, 3.428, 10.545], [9.299, 10.493, 7.818], [8.503, 2.313, 11.651], [8.957, 1.017, 10.769], [7.865, 7.23, 13.129], [9.624, 7.906, 7.905], [9.826, 10.24, 11.189], [2.726, 6.504, 13.162], [8.882, 3.045, 16.69], [4.466, 9.904, 10.864], [0.422, 7.996, 5.54], [2.383, 0.874, 10.595], [6.765, 5.961, 11.099], [5.492, 6.227, 10.122], [3.931, 3.467, 7.45], [6.352, 2.299, 7.55], [4.395, 0.877, 6.639], [0.125, 0.099, 5.482], [2.744, 9.601, 5.689], [9.167, 8.932, 14.58], [1.932, 0.869, 12.173], [9.46, 7.758, 6.27], [8.867, 9.181, 11.917], [7.792, 2.586, 6.896], [8.871, 6.288, 6.049], [5.482, 5.981, 13.406], [-0.97, 4.311, 17.569], [7.786, 4.725, 13.394], [8.246, 1.367, 5.907], [3.659, 9.332, 12.146], [8.867, 2.793, 8.107], [3.103, 0.089, 13.009], [2.251, 5.004, 8.981], [7.91, 5.144, 8.431], [1.539, 7.188, 12.227], [3.472, 9.816, 8.462], [10.498, 9.491, 9.933], [0.643, 3.163, 18.485], [4.636, 4.991, 17.885], [0.298, 10.172, 23.63], [-0.515, 8.533, 17.781], [4.504, 3.211, 19.73], [7.094, 5.034, 18.122], [4.527, 6.634, 19.89], [5.541, 6.673, 23.632], [-0.737, 10.313, 19.494], [1.746, 4.841, 17.985], [0.613, 8.421, 21.813], [8.356, 10.176, 23.58], [8.352, 6.681, 23.587], [9.531, 2.935, 15.225], [-0.796, 6.551, 19.368], [4.393, 1.424, 23.201], [3.143, 4.931, 21.62], [6.985, 6.677, 22.11], [7.287, 3.125, 16.35], [5.88, 6.674, 18.433], [3.143, 1.424, 21.615], [5.868, 4.926, 21.817], [0.847, 10.104, 18.196], [5.868, 1.425, 21.816], [0.517, 6.667, 16.149], [3.099, 6.684, 23.578], [7.255, 6.748, 19.986], [-0.744, 3.18, 19.895], [4.397, 4.925, 23.204], [3.366, 1.474, 19.458], [5.867, 8.425, 21.819], [3.333, 4.936, 19.481], [0.616, 1.424, 21.813], [8.395, 1.425, 21.626], [8.355, 3.175, 23.581], [5.542, 10.175, 23.632], [0.613, 4.928, 21.807], [1.731, 10.173, 22.096], [3.1, 10.176, 23.57], [8.468, 1.378, 19.529], [3.398, 8.412, 19.528], [-0.85, 1.423, 23.208], [8.394, 4.928, 21.628], [4.392, 8.424, 23.205], [2.009, 10.148, 19.926], [-0.849, 4.924, 23.208], [5.532, 10.222, 15.98], [-0.852, 8.422, 23.211], [7.265, 10.091, 19.953], [0.297, 6.67, 23.631], [7.201, 8.387, 17.93], [0.298, 3.177, 23.624], [4.48, 10.228, 19.58], [1.191, 10.068, 16.152], [5.911, 3.193, 18.2], [1.733, 6.675, 22.099], [6.983, 10.175, 22.109], [3.1, 3.176, 23.569], [8.515, 4.902, 19.504], [5.542, 3.175, 23.628], [4.576, 1.586, 17.807], [2.002, 8.393, 18.056], [6.985, 3.175, 22.107], [8.575, 8.482, 19.395], [1.732, 3.176, 22.094], [2.009, 3.227, 19.991], [4.698, 8.294, 17.946], [8.395, 8.422, 21.626], [7.03, 1.327, 18.154], [0.754, 6.78, 18.1], [5.793, 10.204, 18.006], [3.142, 8.424, 21.617], [7.195, 3.179, 19.889], [3.352, 10.175, 15.872], [7.768, 3.106, 14.326], [0.561, 1.373, 15.163], [7.207, 8.816, 15.525], [1.733, 4.607, 15.675], [6.352, 0.596, 14.173], [-0.958, 1.844, 17.651], [1.739, 1.505, 18.12], [9.527, 5.564, 14.817], [2.002, 6.636, 19.899], [7.434, 1.929, 12.8], [0.088, 8.506, 15.765]]}, "run_times": ["melt and quench of 2 cells with the learned potential PET-MAD, 64 runs (157 atoms): 2,581 to 6,597 s each on 4 vCPUs (AMD EPYC, Intel Xeon).", "r²SCAN relaxation, 125 runs (157 atoms): 120 to 1,118 s each on 16 vCPUs (AMD EPYC, Intel Xeon).", "HSE06 single point, 4 runs (157 atoms): 373 to 488 s each on 16 vCPUs (AMD EPYC)."]}